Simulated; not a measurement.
{"material": "amorphous Bi₅₆Si₃₉Zr₅ oxide", "family": "optical oxide films and glasses", "design": {"base": "Bi", "second": "Zr", "second_percent": 5, "third": "Si", "third_percent": 39, "fourth": null, "fourth_percent": 0}, "nominal_atomic_percent": {"Bi": 20.59, "O": 63.24, "Si": 14.34, "Zr": 1.84}, "method": "The learned potential PET-MAD-S 1.6 cooled 6 melts of about 99 atoms (starting temperature 4200 K) at 91 to 92 K/ps, with its pressure corrected to DFT's, to 45% of their starting temperature, and then to 300 K in a few ps. r²SCAN+rVV10 then relaxed each glass's atoms and volume at 0 K. Springs kept the hot anions from pairing. So fast a quench leaves more disorder than a real glass has, and the composition may really crystallise or unmix. VASP then calculated the cells in r²SCAN+rVV10 at one k-point, without spin. A cell counts as relaxed if no force is over 0.15 eV/Å. A learned potential proposes how the ions follow a strain or a field, and directions in which it slides are pinned. That can leave one cell's modulus a fifth too high. The moduli are Voigt's averages, an upper bound. Neighbours are counted within 1.32 times the cation's usual distance to its three nearest anions, and their means are over the cations. The mean bond length averages each kind of bond's median. The formation energy is from the elements' crystals and molecules, whose runs had their own cutoff and k-meshes, with no correction. The electrons' responses are plain r²SCAN's. ε∞ and the Born charges are from our DFT code, by perturbation theory on a 3×3×3 mesh, and the ions' part of κ from its r²SCAN+rVV10 forces at one k-point. For the charges and the ions' part, our DFT code first relaxed each cell's atoms and volume again, in r²SCAN+rVV10. ε∞, the other values and any relaxed structure shown are of the cells as VASP had relaxed them. The spectrum is VASP's, of independent electrons on a 2×2×2 mesh, with the empty bands raised by HSE06's shift. Tauc's line is fitted where α is 30,000 to 200,000 per cm, and no gap is given where it ends well below the cells' lowest transitions. The index is at 633 nm, from our DFT code's ε∞, with that spectrum's dispersion.", "check_against_measurements": {"summary": "Against measurements on dense films and bulk glasses of oxides and oxynitrides, this method's mean error, and its root-mean-square error in a change, were: density 1% low and 5% (45 cases); Young's modulus 18% low and 21% (29 cases); index 1% high and 3% (34 cases); dielectric constant κ 3% low and 37% (76 cases); Tauc gap 13% low and 23% (31 cases, and 1 with no value). Over amorphous materials of all sorts, they were 1% high and 2% for 50 bond lengths, and 1% high and 13% for 53 coordination numbers. No formation energy or thermal conductivity was compared. Those cases had ε∞, the Born charges and the forces from VASP, so the index and κ with our DFT code's haven't been compared with measurements.", "properties": {"density": {"bar": "met", "least_change_taken_as_resolved": "12%"}, "Young's modulus": {"bar": "missed, with an error in a change of 21% (23% among films), against a bar of 11% and 64% for predicting no change", "least_change_taken_as_resolved": "26%"}, "refractive index": {"bar": "missed, with an error in a change of 4.1% among films, against a bar of 3.5% and 19% for predicting no change", "least_change_taken_as_resolved": "7%"}, "dielectric constant κ": {"bar": "missed, with an error in a change of 37% (45% among films), against a bar of 15% and 90% for predicting no change", "least_change_taken_as_resolved": "57%"}, "Tauc gap": {"bar": "missed, with an error in a change of 23%, against a bar of 9% and 39% for predicting no change", "least_change_taken_as_resolved": "26%"}, "mean bond length": {"bar": "missed, with an error in a change of 2.7% among films, against a bar of 2% and 22% for predicting no change", "least_change_taken_as_resolved": "4%"}, "mean coordination number": {"bar": "missed, with an error in a change of 13% (15% among films), against a bar of 10% and 69% for predicting no change", "least_change_taken_as_resolved": "17%"}}}, "density_g_per_cm3": {"mean": 6.27, "standard_error": 0.06, "cells": 6}, "youngs_modulus_gpa": {"mean": 54.441, "standard_error": 2.746, "cells": 6}, "refractive_index": {"mean": 2.04, "standard_error": 0.01, "cells": 4}, "static_dielectric_constant": {"mean": 18.092, "standard_error": 0.827, "cells": 4}, "tauc_gap_ev": {"mean": 3.784, "standard_error": 0.076, "cells": 4}, "mean_coordination": {"mean": 4.794, "standard_error": 0.061, "cells": 6}, "mean_bond_length_angstrom": {"mean": 2.066, "standard_error": 0.013, "cells": 6}, "formation_energy_ev_per_atom": {"mean": -2.169, "standard_error": 0.01, "cells": 6}, "reuss_lower_bound_on_youngs_modulus_gpa": 45.547, "neighbours": {"Bi": {"O": {"number": 5.246, "median_distance_angstrom": 2.296}}, "O": {"Bi": {"number": 1.707, "median_distance_angstrom": 2.296}, "Si": {"number": 0.907, "median_distance_angstrom": 1.627}, "Zr": {"number": 0.173, "median_distance_angstrom": 2.086}}, "Si": {"O": {"number": 4.0, "median_distance_angstrom": 1.627}}, "Zr": {"O": {"number": 5.909, "median_distance_angstrom": 2.086}}}, "spectrum": {"note": "Near and below the gap it includes the defect states that so fast a quench leaves.", "photon_energy_ev": [2.8, 3.3, 3.8, 4.3, 4.8, 5.3, 5.8, 6.3, 6.8], "epsilon_2": [0.0, 0.0, 0.064, 0.357, 1.155, 2.333, 3.529, 4.433, 4.968]}, "notes_on_the_results": {"remarks": ["Cell 3's response to a field is kept, but is doubtful. Our DFT code's relaxation rearranged it, moving an atom by 1.3 Å, so the ions' part of its κ is of a different structure from its other values.", "HSE06's highest filled and lowest empty levels at Γ, which may be a defect's, lie 4.17, 3.89, 4.06, 3.84 eV apart in the cells. It puts the six levels on each side of the gap 0.78 eV further apart, on average, than r²SCAN does.", "Tauc's line is fitted to the cells' mean r²SCAN spectrum of independent electrons, raised by that much, where α is 30,000 to 200,000 cm⁻¹. α first reaches 10,000 cm⁻¹ at 4.10 eV and 100,000 cm⁻¹ at 4.75 eV.", "The cells' own indices are 2.023, 2.067, 2.026, 2.045, and those cells' mean density is 6.319 g/cm³."]}, "run_times": ["r²SCAN response to a field in our DFT code, 8 runs (98 to 103 atoms): 30 to 41 s each on one H100.", "r²SCAN+rVV10 relaxation in our DFT code, 4 runs (98 to 103 atoms): 70 to 148 s each on 8 vCPUs (AMD EPYC, Intel Xeon).", "r²SCAN+rVV10 force constants in our DFT code, along moves proposed by the learned potential PET-MAD-S 1.6, 4 runs (98 to 103 atoms): 176 to 426 s each on 8 vCPUs (AMD EPYC, Intel Xeon)."]}